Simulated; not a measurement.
{"formula": "Sc2Ag8Zn", "space_group": "C2/m", "property": "relaxed structure and formation energy", "method": {"name": "r²SCAN", "program": "dft", "known_error": "On alloys and other crystals with few anions or none in our tests, it missed measured formation enthalpies by 0.05 eV per atom and volumes by 1.5% on average. Its competing phases and elements may have used any of our builds. Put on one zero, their energies agreed within 0.13 meV per atom in nine of ten, but about one magnetic run in fifty ended in another state."}, "notes": ["A learned potential took the relaxation's first steps, and DFT finished it. No distortion of lower symmetry was looked for, except any that an order of spins or orbitals brings, so the crystal may be unstable against one.", "The hull is built from a list of measured and predicted phases of these elements, in the same method. Most of those were relaxed by a learned potential and then loosely by DFT, which in a few left the potential's cell as it was.", "In our tests the cohesive energies of 22 transition metals missed by 0.4 eV per atom on average, and a compound carries its elements' errors in proportion.", "The states at the Fermi level are averaged over about 0.1 eV.", "A label such as Ag1 counts that element's sites, in the structure's order.", "The formation energy is relative to hcp Sc (ferromagnetic in r²SCAN, unlike the real metal; the moments lower that metal by about 40 meV per Sc atom), fcc Ag and hcp Zn.", "Our list of phases has no other structure of this formula, so none was compared."], "values": {"formation_energy_eV_per_atom": -0.116, "energy_above_hull_meV_per_atom": 73, "cohesive_energy_eV_per_atom": 3.07, "band_gap_eV": 0.0, "states_at_fermi_level_per_eV_per_atom": 0.39, "unenhanced_sommerfeld_coefficient_mJ_per_K2_per_mol_of_atoms": 0.91, "density_g_per_cm3": 8.63, "volume_Å3_per_atom": 17.81, "magnetic_order": "none", "dimensions_of_bonding": 3, "is_polar": false, "nearest_neighbours_Å": {"Ag–Zn": 2.66, "Ag–Ag": 2.79, "Sc–Ag": 2.83}, "neighbours": {"Sc": "11 Ag at 2.83 to 3.21 Å, 1 Zn at 3.14 Å and 2 Sc at 3.51 Å", "Ag1": "1 Zn at 2.66 Å, 8 Ag at 2.80 to 3.28 Å and 3 Sc at 2.90 Å", "Ag2": "8 Ag at 2.83 to 3.20 Å, 3 Sc (1 at 2.87 and 2 at 3.21 Å) and 1 Zn at 2.97 Å", "Ag3": "7 Ag at 2.79 to 3.28 Å, 2 Zn at 2.82 Å and 3 Sc (2 at 2.89 and 1 at 2.94 Å)", "Ag4": "8 Ag (7 at 2.79 to 2.85 and 1 at 3.20 Å) and 2 Sc at 2.83 and 3.11 Å", "Zn": "8 Ag (2 at 2.66, 4 at 2.82 and 2 at 2.97 Å) and 2 Sc at 3.14 Å"}, "lowest_mixture_of_other_formulas": [{"formula": "ScAg4", "space_group": "I4/m", "share_of_atoms": 0.606, "formation_energy_eV_per_atom": -0.187, "structure_is_from": "the Materials Project"}, {"formula": "Sc2Ag4Zn3", "space_group": "Fmmm", "share_of_atoms": 0.273, "formation_energy_eV_per_atom": -0.276, "structure_is_by_analogy": true}, {"formula": "Ag", "share_of_atoms": 0.121}], "energy_above_that_mixture_meV_per_atom": 73}, "structure": {"cell": {"a": 13.327, "b": 4.763, "c": 7.287, "beta": 122.1}, "sites": [["Sc", "4i", 0.2749, 0, 0.197], ["Ag", "4i", 0.0862, 0, 0.744], ["Ag", "4i", 0.181, 0, 0.4723], ["Ag", "4i", 0.3688, 0, 0.9124], ["Ag", "4i", 0.457, 0, 0.6412], ["Zn", "2a", 0, 0, 0]], "relaxed_in": "r²SCAN", "before_relaxation": {"source": "a calculated one from the Alexandria database", "space_group": "C2/m", "cell": {"a": 13.416, "b": 4.818, "c": 7.369, "beta": 122.18}, "sites": [["Sc", "4i", 0.2753, 0, 0.1973], ["Ag", "4i", 0.0879, 0, 0.7449], ["Ag", "4i", 0.1806, 0, 0.4699], ["Ag", "4i", 0.3677, 0, 0.9121], ["Ag", "4i", 0.4574, 0, 0.6412], ["Zn", "2a", 0, 0, 0]]}}, "notes_on_the_results": {"notes": ["No lower state came from starting with parallel or opposed spins."]}, "run_times": {"relaxation_and_ground_state": ["The learned potential PET-MAD, first guess at the structure, which DFT may not use (11 atoms): 14 s on 4 vCPUs (Intel Xeon).", "r²SCAN single point, 6 runs (11 atoms): from 10 s (192 k-points, light settings) to 39 s (50 k-points, spin-polarised) on 4 vCPUs, summing to 1.7 min.", "r²SCAN single point, 9 runs: from 6 s (11 atoms, 189 k-points, spin-polarised, light settings) to 35 s (22 atoms, 120 k-points, spin-polarised, light settings) on 16 vCPUs, summing to 2.9 min.", "r²SCAN relaxation, 2 runs (11 atoms): 18 s (192 k-points, 6 steps) and 24 s (525 k-points, 4 steps) on 16 vCPUs (AMD EPYC).", "r²SCAN single point with band energies (11 atoms, 256 k-points, bands at 296 k-points): 11 s on 16 vCPUs (AMD EPYC).", "Together these used 69 vCPU-minutes."]}}